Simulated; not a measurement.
{"formula": "AlTi4N2S", "space_group": "P-6m2", "property": "electric field gradients and quadrupole couplings", "method": {"name": "r²SCAN", "program": "dft", "known_error": "In our tests on 74 crystals, 83 quadrupole couplings of various elements lay typically 10% from the measured ones, and within 25% four times in five, though small ones can be far off."}, "notes": ["The gradients are for atoms at rest. Vzz is the tensor's principal value of largest size. A coupling is the size of eQVzz/h, for the isotope's tabulated quadrupole moment Q (Stone, IAEA, INDC(NDS)-0833, 2021). A site's number counts its element's sites in the structure's order."], "caution": "Some of these results are doubtful; see the notes after them.", "structure": {"cell": {"a": 3.077, "c": 12.328}, "sites": [["Al", "1a", 0, 0, 0], ["Ti", "2g", 0, 0, 0.3619], ["Ti", "2h", "1/3", "2/3", 0.1803], ["N", "2i", "2/3", "1/3", 0.2685], ["S", "1d", "1/3", "2/3", 0.5]], "relaxed_in": "r²SCAN", "starting_structure": "a calculated one from the Open Quantum Materials Database"}, "values": {"sites": {"Al": {"Vzz_1e21_V_per_m2": -4.41, "asymmetry": 0.0, "Vzz_axis": "along c", "isotope": "27Al", "quadrupole_coupling_size_MHz": 15.6, "highest_NQR_line_MHz": 4.69}, "Ti1": {"Vzz_1e21_V_per_m2": 0.16, "asymmetry": 0.0, "isotope": "49Ti", "quadrupole_coupling_size_MHz": 0.973, "highest_NQR_line_MHz": 0.208}, "Ti2": {"Vzz_1e21_V_per_m2": 1.29, "asymmetry": 0.0, "isotope": "49Ti", "quadrupole_coupling_size_MHz": 7.71, "highest_NQR_line_MHz": 1.65}, "N": {"Vzz_1e21_V_per_m2": 0.17, "asymmetry": 0.0, "isotope": "14N", "quadrupole_coupling_size_MHz": 0.082, "highest_NQR_line_MHz": 0.062}, "S": {"Vzz_1e21_V_per_m2": 3.66, "asymmetry": 0.0, "isotope": "33S", "quadrupole_coupling_size_MHz": 6.14, "highest_NQR_line_MHz": 3.07}}}, "ground_state": {"method": "r²SCAN", "program": "dft", "energy_above_hull_meV_per_atom": 56, "magnetic_order": "none"}, "notes_on_the_results": {"notes": ["By Löwdin's projections, Al's p orbital along the axis of Vzz holds 1.06 electrons, and the two across it 0.69 each on average. These counts move charge from anions to cations, so they compare only between sites with like neighbours, and to about 0.03 electron. In our tests such counts followed large changes of a gradient, but not always those of about 10%.", "At Ti1, Ti2, N and S, a coarser mesh of k-points may change the gradient by up to a quarter, or by 0.04 × 10²¹ V/m² where it is small."]}, "run_times": {"this_property": ["r²SCAN single point with electric field gradients (8 atoms, 5,103 k-points): 14 s on 16 vCPUs (AMD EPYC).", "r²SCAN single point with electric field gradients (8 atoms, 2,646 k-points): 26 s on 4 vCPUs (AMD EPYC).", "r²SCAN single point (8 atoms, 1,024 k-points): 17 s on 4 vCPUs (AMD EPYC).", "Together these used 6.6 vCPU-minutes."]}}